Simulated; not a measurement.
{"material": "Hf0.5Zr0.5O2 with Gd on 12.5% of the cation sites and F on 6.25% of the anion sites, stress-free", "series": ["Hf0.5Zr0.5O2 with 4 X on cation sites and 4 F on anion sites, in a cell of 32 formula units, stress-free: the element X changes", "Hf0.5Zr0.5O2 with n Gd on cation sites and n F on anion sites, in a cell of 32 formula units, stress-free: the number n changes", "Fluorite oxides with 4 Gd on cation sites and 4 F on anion sites, in a cell of 32 formula units, stress-free: the host changes"], "method": "Plane-wave PAW DFT in our DFT code, with static nuclei, in a neutral periodic cell of 32 formula units, Hf14Zr14Gd4O60F4. Structures were searched with the learned potential PET-MAD, which also proposed the steps, and relaxed on r²SCAN+rVV10's forces at the k-point (¼, ¼, ¼). Values in r²SCAN, PBEsol and LDA are each relaxed again in that functional, on its own lattice, and HSE06's are single points on the r²SCAN+rVV10 structures. Energies, gaps and charges are taken on four k-points that include Γ, after a search for lower electronic states, which also tries spin in the main method, and in the others if the gap is narrow. A gap is between the last filled and the first empty level there, a defect's included. The smooth cutoff is centred at 570 eV, or 510 eV in HSE06. The cell's edges are free and its angles held. The polar phase's long axis is a, its polar and spacer layers alternate along b, and its polar axis is c. Space groups are those of the pure oxides. The starting state was tested for a plateau by relaxing its atoms further, towards 0.001 eV/Å, and then its cell if they moved, and any fall of over 0.5 meV per formula unit was kept. The reversed states and any minimum on a route weren't tested so. The cations are in one fixed quasi-random arrangement. The 4f shell of Gd is held in the core. Coordinations are Hoppe's effective ones, with their weighted bond lengths. The dopants' and vacancies' sites aren't searched again in the reversed state, so it can differ in energy. Uniform reversal is a climbing elastic band on which the rows of anions along c are held in step, as is the ions' net shift along a and b. The atoms are otherwise free. A barrier is its top over the starting state. That top wasn't tested for a second unstable direction, so a lower way may lie beside it. The polarisation is half the charge that a reversal moves along c, by Berry phases. Those phases, and the images' and the reversed state's energies, are at (¼, ¼, ¼). The steepest slope is the field along c at which the band's own path would run downhill throughout. Nothing is relaxed in a field, so it only estimates the intrinsic coercive field. Real films switch by nuclei and moving walls, at lower fields. The free path holds no atoms, and its barrier depends on the cell's size. It was searched with PET-MAD, on which its way between the saddles rests. The other methods have only the saddle that is highest in the main one.", "known_errors": ["The checks against measurements give mean differences, for r²SCAN+rVV10 unless another method is named. Our marks were set beforehand. A value's is in brackets, and changes between compositions or stresses have to be within 50% of their size, with 80% going the right way.", "The polarisation by the tetragonal route, against spontaneous ones inferred from Y-doped HfO2 films: 12% off on 3 values (mark 20%). This met our marks.", "That polarisation, against √3 times the remanent one of (111) HfO2 films with Ce, Y or Zr: 2.1 times as large on 5 values (mark 20%); the changes are 46% off; 2 of 2 go the right way. This missed our marks. A remanent value counts only the part of a film that is polar and switches.", "The steepest slope of a uniform reversal's energy against its polarisation, on the route where it's least, against the coercive fields along c of (111) HfO2 films with Ce, Y or Zr: 7.7 times as large on 5 values (mark 50%). This missed our marks. Films switch by nuclei and moving walls.", "Barriers have no measured values. Other dopants weren't checked, nor the effects of vacancies or strain.", "VASP's r²SCAN+rVV10 differs by 4% on 22 barriers (of 74 meV per formula unit on average).", "In undoped crystals, on 24 barriers (of 106 meV per formula unit on average), the differences from the RPA are 5% for r²SCAN+rVV10, 7% for r²SCAN, 5% for PBEsol, 9% for LDA and 12% for HSE06.", "The free path is searched twice, the second time harder, and the lower sound one is kept. ", "Our DFT code warns that the Berry phases' mesh is coarse, but 2×2×4 k-points changed 15 polarisations by 0.3% at most.", "Another quasi-random arrangement of the dopants changed 48 uniform barriers by 11% on average, and 37 meV per formula unit at most."], "starting_state": {"r²SCAN+rVV10": {"a_b_c_A": [5.291, 5.091, 5.129], "volume_per_cation_site_A3": 34.53, "by_element": {"Gd": {"coordination": 6.9, "bond_A": 2.295, "bader_charge_e": 2.22}, "Hf": {"coordination": 6.7, "bond_A": 2.134, "bader_charge_e": 2.73}, "Zr": {"coordination": 6.7, "bond_A": 2.146, "bader_charge_e": 2.69}, "O": {"coordination": 3.4, "bond_A": 2.148, "bader_charge_e": -1.36}, "F": {"coordination": 2.9, "bond_A": 2.227, "bader_charge_e": -0.82}}, "mean_anion_shifts_from_fluorite_A": {"tetragonal_along_a": 0.347, "polar_along_c": 0.278, "antipolar_along_c": 0.279}}, "gap_eV": {"r²SCAN+rVV10": 4.55, "HSE06": 5.69}}, "uniform_reversal": {"by the tetragonal structure": {"motion": "The threefold oxygens go back through their fluorite sites, and the same layers end polar.", "barrier_meV_per_formula_unit": {"r²SCAN+rVV10": 57.0, "r²SCAN": 54.7, "PBEsol": 53.5, "LDA": 50.9, "HSE06": 52.1}, "polarisation_uC_per_cm2": {"r²SCAN+rVV10": 47.0, "r²SCAN": 45.3, "PBEsol": 47.3, "LDA": 49.1}, "steepest_slope_as_a_field_there_and_back_MV_per_cm": {"r²SCAN+rVV10": [15.4, 11.8], "r²SCAN": [14.7, 11.8], "PBEsol": [14.9, 11.3], "LDA": [15.6, 10.7]}, "reversed_state's_energy_meV_per_formula_unit": {"r²SCAN+rVV10": 15.6, "r²SCAN": 14.8, "PBEsol": 14.3}, "r²SCAN+rVV10": {"tetragonal_minimum": "a distorted one, in which only 39% of the Hf and Zr that could have eight bonds keep them", "anions'_mean_travel_against_the_cations_A": 0.556, "effective_charge_of_an_anion_over_that_travel_e": -1.82, "images": {"charge_switched_uC_per_cm2": [0.0, 6.2, 12.8, 20.0, 27.1, 39.1, 48.2, 57.4, 68.1, 74.3, 81.2, 87.8, 94.1], "energy_meV_per_formula_unit": [0.0, 9.5, 30.9, 48.5, 53.2, 47.4, 42.0, 48.9, 56.9, 53.0, 39.5, 23.2, 15.6], "largest_force_left_eV_per_A": 0.08}}, "top": {"r²SCAN+rVV10": {"a_b_c_A": [5.268, 5.127, 5.13], "volume_per_cation_site_A3": 34.63, "by_element": {"Gd": {"coordination": 7.1, "bond_A": 2.31, "bader_charge_e": 2.22}, "Hf": {"coordination": 6.4, "bond_A": 2.126, "bader_charge_e": 2.74}, "Zr": {"coordination": 6.4, "bond_A": 2.139, "bader_charge_e": 2.69}, "O": {"coordination": 3.2, "bond_A": 2.144, "bader_charge_e": -1.36}, "F": {"coordination": 2.8, "bond_A": 2.252, "bader_charge_e": -0.82}}, "mean_anion_shifts_from_fluorite_A": {"tetragonal_along_a": 0.293, "polar_along_c": -0.118, "antipolar_along_c": -0.097}}, "gap_eV": {"r²SCAN+rVV10": 4.59, "HSE06": 5.75}}}, "with the layers changing roles": {"motion": "The spacer layers turn polar as the polar ones turn into spacers. Halfway is the Pbcn structure, or the tetragonal one where the antipolar shift vanishes.", "barrier_meV_per_formula_unit": {"r²SCAN+rVV10": 78.5, "r²SCAN": 75.0, "PBEsol": 75.6, "LDA": 77.4, "HSE06": 74.4}, "polarisation_uC_per_cm2": {"r²SCAN+rVV10": 48.2, "r²SCAN": 46.0, "PBEsol": 48.3, "LDA": 50.5}, "steepest_slope_as_a_field_there_and_back_MV_per_cm": {"r²SCAN+rVV10": [13.8, 7.3], "r²SCAN": [13.8, 6.8], "PBEsol": [13.8, 6.5], "LDA": [13.0, 6.7]}, "reversed_state's_energy_meV_per_formula_unit": {"r²SCAN+rVV10": 55.5, "r²SCAN": 54.4, "PBEsol": 56.8, "LDA": 59.7}, "antipolar_shift_near_halfway_A": {"r²SCAN+rVV10": 0.0, "r²SCAN": -0.01, "PBEsol": -0.01, "LDA": 0.0}, "r²SCAN+rVV10": {"anions'_mean_travel_against_the_cations_A": 0.55, "effective_charge_of_an_anion_over_that_travel_e": -1.89, "images": {"charge_switched_uC_per_cm2": [0.0, 4.3, 8.8, 14.2, 19.9, 27.1, 36.9, 49.7, 59.7, 67.8, 73.9, 80.0, 85.5, 91.0, 96.4], "energy_meV_per_formula_unit": [0.0, 3.4, 12.8, 28.7, 44.0, 55.1, 58.1, 55.0, 64.8, 75.4, 78.4, 75.0, 67.2, 59.1, 55.5], "largest_force_left_eV_per_A": 0.08}}, "top": {"r²SCAN+rVV10": {"a_b_c_A": [5.274, 5.126, 5.139], "volume_per_cation_site_A3": 34.73, "by_element": {"Gd": {"coordination": 7.0, "bond_A": 2.307, "bader_charge_e": 2.22}, "Hf": {"coordination": 6.3, "bond_A": 2.125, "bader_charge_e": 2.74}, "Zr": {"coordination": 6.2, "bond_A": 2.131, "bader_charge_e": 2.69}, "O": {"coordination": 3.2, "bond_A": 2.138, "bader_charge_e": -1.36}, "F": {"coordination": 3.4, "bond_A": 2.301, "bader_charge_e": -0.82}}, "mean_anion_shifts_from_fluorite_A": {"tetragonal_along_a": 0.304, "polar_along_c": -0.14, "antipolar_along_c": 0.119}}, "gap_eV": {"r²SCAN+rVV10": 4.58, "HSE06": 5.71}}}, "across the cation planes": {"motion": "The threefold oxygens go on through a plane of cations, by the Pbcm structure. That moves charge the opposite way to the other two routes.", "barrier_meV_per_formula_unit": {"r²SCAN+rVV10": 135.9, "r²SCAN": 145.9, "PBEsol": 140.8, "LDA": 140.9, "HSE06": 164.4}, "polarisation_uC_per_cm2": {"r²SCAN+rVV10": 64.0, "r²SCAN": 65.1, "PBEsol": 64.1, "LDA": 64.2}, "steepest_slope_as_a_field_there_and_back_MV_per_cm": {"r²SCAN+rVV10": [15.1, 14.4], "r²SCAN": [15.9, 15.1], "PBEsol": [15.9, 15.0], "LDA": [16.7, 15.6]}, "reversed_state's_energy_meV_per_formula_unit": {"r²SCAN+rVV10": 1.8, "r²SCAN": 1.5, "PBEsol": 1.9, "LDA": 2.1}, "r²SCAN+rVV10": {"anions'_mean_travel_against_the_cations_A": 0.732, "effective_charge_of_an_anion_over_that_travel_e": -1.89, "images": {"charge_switched_uC_per_cm2": [0.0, 7.6, 17.5, 30.5, 45.9, 62.6, 81.0, 97.5, 110.8, 120.5, 128.0], "energy_meV_per_formula_unit": [0.0, 8.6, 35.3, 77.5, 119.2, 135.7, 117.3, 74.7, 33.7, 9.4, 1.8], "largest_force_left_eV_per_A": 0.08}}, "top": {"r²SCAN+rVV10": {"a_b_c_A": [5.318, 5.029, 5.068], "volume_per_cation_site_A3": 33.88, "by_element": {"Gd": {"coordination": 6.9, "bond_A": 2.309, "bader_charge_e": 2.22}, "Hf": {"coordination": 6.1, "bond_A": 2.107, "bader_charge_e": 2.72}, "Zr": {"coordination": 6.0, "bond_A": 2.125, "bader_charge_e": 2.67}, "O": {"coordination": 3.1, "bond_A": 2.118, "bader_charge_e": -1.35}, "F": {"coordination": 2.3, "bond_A": 2.188, "bader_charge_e": -0.82}}, "mean_anion_shifts_from_fluorite_A": {"tetragonal_along_a": 0.37, "polar_along_c": 0.627, "antipolar_along_c": 0.628}}, "gap_eV": {"r²SCAN+rVV10": 4.49, "HSE06": 5.54}}}}, "easiest_uniform_route": {"r²SCAN+rVV10": "by the tetragonal structure", "r²SCAN": "by the tetragonal structure", "PBEsol": "by the tetragonal structure", "LDA": "by the tetragonal structure", "HSE06": "by the tetragonal structure"}, "lowest_free_path_found": {"search": "PET-MAD relaxed 14 paths, towards 3 reversed states. The one that was kept, by its r²SCAN+rVV10 top, began as the route by the tetragonal structure, taken as a moving front. It has 3 high summits in PET-MAD, of which r²SCAN+rVV10 refined 3.", "barrier_meV_per_formula_unit": {"r²SCAN+rVV10": 46.3, "r²SCAN": 44.0, "PBEsol": 42.6, "LDA": 39.9, "HSE06": 41.1}, "r²SCAN+rVV10": {"barrier_eV_per_cell": 1.48, "barrier_over_the_lowest_uniform_one": 0.81, "rows_of_oxygen_at_the_top": {"under a fifth of the way": 0, "on their way": 8, "over four fifths of the way": 0}}, "top": {"r²SCAN+rVV10": {"a_b_c_A": [5.261, 5.124, 5.139], "volume_per_cation_site_A3": 34.64, "by_element": {"Gd": {"coordination": 7.4, "bond_A": 2.326, "bader_charge_e": 2.23}, "Hf": {"coordination": 6.5, "bond_A": 2.128, "bader_charge_e": 2.74}, "Zr": {"coordination": 6.4, "bond_A": 2.14, "bader_charge_e": 2.69}, "O": {"coordination": 3.3, "bond_A": 2.146, "bader_charge_e": -1.36}, "F": {"coordination": 2.9, "bond_A": 2.259, "bader_charge_e": -0.82}}, "mean_anion_shifts_from_fluorite_A": {"tetragonal_along_a": 0.284, "polar_along_c": -0.096, "antipolar_along_c": -0.072}}, "gap_eV": {"r²SCAN+rVV10": 4.59, "HSE06": 5.75}}}, "changes": {"from": "Hf0.5Zr0.5O2, stress-free", "the barrier to uniform reversal by the tetragonal structure, in meV per formula unit": {"r²SCAN+rVV10": -5.2, "r²SCAN": -6.4, "PBEsol": -5.7, "LDA": -6.0, "HSE06": -7.3, "methods_agree_on_the_sign": "yes"}, "the barrier to uniform reversal with the layers changing roles, in meV per formula unit": "Not compared, as the two cases' bands pass by different structures halfway.", "the barrier to uniform reversal across the cation planes, in meV per formula unit": {"r²SCAN+rVV10": -12.3, "r²SCAN": -15.9, "PBEsol": -11.6, "LDA": -7.4, "HSE06": -17.1, "methods_agree_on_the_sign": "yes"}, "the barrier on the lowest free path found, in meV per formula unit": {"methods_agree_on_the_sign": "yes", "note": "The two paths lead to different reversed states, by different routes, which the methods can rank differently."}, "the polarisation that reverses by the tetragonal structure, in μC/cm²": {"r²SCAN+rVV10": -6.8, "r²SCAN": -6.7, "PBEsol": -7.2, "LDA": -7.6, "methods_agree_on_the_sign": "yes"}, "the polarisation that reverses across the cation planes, in μC/cm²": {"r²SCAN+rVV10": -3.3, "r²SCAN": -3.4, "PBEsol": -2.9, "LDA": -2.5, "methods_agree_on_the_sign": "yes"}}, "r²SCAN+rVV10_structure_at_the_top_by_the_tetragonal_structure": {"cell_A": [[10.536, 0.0, 0.0], [0.0, 10.253, 0.0], [0.0, 0.0, 10.259]], "fractional_positions": {"Gd": "0.9995 0.0108 0.0325; 0.2429 0.5069 0.2692; 0.4900 0.5132 0.5273; 0.5112 0.7468 0.7806", "Hf": "0.0009 0.9968 0.5326; 0.9923 0.2436 0.7768; 0.9993 0.4839 0.5278; 0.0030 0.7516 0.2745; 0.2383 0.2366 0.5343; 0.2296 0.7300 0.5272; 0.5122 0.2391 0.2579; 0.5109 0.2522 0.7714; 0.4887 0.5092 0.0274; 0.5002 0.7512 0.2761; 0.7497 0.0036 0.7651; 0.7351 0.2358 0.0162; 0.7367 0.2586 0.5147; 0.7410 0.7392 0.0315", "Zr": "0.0091 0.2445 0.2880; 0.0044 0.5114 0.0159; 0.0004 0.7328 0.7594; 0.2555 0.9993 0.2783; 0.2600 0.0216 0.7928; 0.2377 0.2549 0.0306; 0.2637 0.5062 0.7789; 0.2404 0.7571 0.0268; 0.4970 0.9986 0.0284; 0.5024 0.0131 0.5179; 0.7655 0.0069 0.2814; 0.7543 0.5195 0.2827; 0.7583 0.5033 0.7764; 0.7430 0.7525 0.5229", "O": "0.1474 0.1340 0.1625; 0.1053 0.1121 0.4063; 0.1485 0.1014 0.6484; 0.1113 0.1406 0.8955; 0.0782 0.3751 0.1451; 0.1480 0.3608 0.4047; 0.0860 0.3467 0.6419; 0.1616 0.3900 0.9029; 0.1324 0.6344 0.1405; 0.0947 0.6240 0.4070; 0.1332 0.5995 0.6494; 0.1068 0.6337 0.8947; 0.1045 0.8742 0.1562; 0.1672 0.8637 0.3913; 0.0913 0.8478 0.6294; 0.1600 0.8824 0.8909; 0.3966 0.1288 0.1467; 0.3555 0.1477 0.3973; 0.4003 0.1252 0.6517; 0.3552 0.1594 0.8982; 0.3457 0.3885 0.1155; 0.3318 0.3805 0.6282; 0.4299 0.4087 0.8587; 0.3960 0.6389 0.1489; 0.3553 0.6516 0.3971; 0.3694 0.6429 0.6525; 0.3539 0.6338 0.9105; 0.3438 0.8910 0.1293; 0.4200 0.9066 0.3700; 0.4082 0.9101 0.8760; 0.6438 0.1082 0.1460; 0.6092 0.1253 0.3908; 0.6539 0.1191 0.6388; 0.6021 0.1160 0.8948; 0.5837 0.3461 0.1043; 0.6570 0.3651 0.3628; 0.5907 0.3496 0.6173; 0.6749 0.3439 0.8579; 0.6407 0.6074 0.1451; 0.6116 0.6304 0.3882; 0.6513 0.6190 0.6452; 0.6198 0.6025 0.9042; 0.5876 0.8494 0.1232; 0.6631 0.8721 0.3801; 0.5958 0.8764 0.6252; 0.6768 0.8651 0.8887; 0.8837 0.1545 0.1558; 0.8596 0.1328 0.4087; 0.9022 0.1126 0.6589; 0.8481 0.1237 0.8953; 0.9014 0.3910 0.3779; 0.8446 0.3738 0.6328; 0.9122 0.3855 0.8875; 0.8918 0.6283 0.1476; 0.8536 0.6432 0.3948; 0.8950 0.6155 0.6426; 0.8599 0.6350 0.8948; 0.8423 0.8779 0.1432; 0.9137 0.8895 0.3898; 0.8467 0.8703 0.6471", "F": "0.4149 0.3891 0.3572; 0.3332 0.8922 0.6187; 0.8207 0.3970 0.1192; 0.9160 0.8774 0.8808"}}, "run_times": ["tighter r²SCAN+rVV10 relaxations of the phases in our DFT code, 12 runs (96 atoms): 53 to 400 s each on 8 vCPUs (AMD EPYC, Intel Xeon).", "one route's r²SCAN+rVV10 relaxations and elastic bands in our DFT code, with starts and steps from PET-MAD, 4 runs (96 atoms): 836 to 3,061 s each on 8 vCPUs (Intel Xeon).", "a search for paths with PET-MAD, and its r²SCAN+rVV10 saddles in our DFT code, 2 runs (96 atoms): 1,172 to 1,473 s each on 16 vCPUs (AMD EPYC).", "r²SCAN+rVV10 single points in our DFT code, with a search for lower electronic states and Bader charges (96 atoms): 2,637 s on 8 vCPUs (Intel Xeon).", "the phases, bands and saddle relaxed again in r²SCAN, in our DFT code, with steps from PET-MAD (96 atoms): 4,616 s on 8 vCPUs (Intel Xeon).", "tighter r²SCAN relaxations of the phases in our DFT code (96 atoms): 451 s on 8 vCPUs (Intel Xeon).", "r²SCAN single points in our DFT code, with a search for lower electronic states (96 atoms): 1,713 s on 8 vCPUs (Intel Xeon).", "the phases, bands and saddle relaxed again in PBEsol, in our DFT code, with steps from PET-MAD (96 atoms): 1,973 s on 8 vCPUs (Intel Xeon).", "tighter PBEsol relaxations of the phases in our DFT code (96 atoms): 704 s on 8 vCPUs (Intel Xeon).", "PBEsol single points in our DFT code, with a search for lower electronic states (96 atoms): 544 s on 8 vCPUs (Intel Xeon).", "the phases, bands and saddle relaxed again in LDA, in our DFT code, with steps from PET-MAD (96 atoms): 2,770 s on 8 vCPUs (Intel Xeon).", "tighter LDA relaxations of the phases in our DFT code (96 atoms): 445 s on 8 vCPUs (Intel Xeon).", "LDA single points in our DFT code, with a search for lower electronic states (96 atoms): 966 s on 8 vCPUs (Intel Xeon).", "HSE06 single points in our DFT code, with a search for lower electronic states (96 atoms): 73 s on one H100.", "r²SCAN+rVV10 single points in our DFT code, with a search for lower electronic states and Berry phases (96 atoms): 4,015 s on 8 vCPUs (Intel Xeon).", "r²SCAN single points in our DFT code, with a search for lower electronic states and Berry phases (96 atoms): 3,908 s on 8 vCPUs (Intel Xeon).", "PBEsol single points in our DFT code, with a search for lower electronic states and Berry phases (96 atoms): 2,532 s on 8 vCPUs (Intel Xeon).", "LDA single points in our DFT code, with a search for lower electronic states and Berry phases (96 atoms): 1,379 s on 8 vCPUs (Intel Xeon).", "r²SCAN+rVV10 single points in our DFT code, with a search for lower electronic states, 2 runs (96 atoms): 159 to 362 s each on 8 vCPUs (AMD EPYC, Intel Xeon)."]}